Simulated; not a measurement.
{"formula": "BaMg3TiN4", "space_group": "Cm", "property": "point defect", "of": {"defect": "Al on Mg's site", "site": ["Mg", "2a", 0.651, 0, 0.8303]}, "method": {"name": "DD-RSH-CAM supercell at one k-point, with the atoms held where r²SCAN left them after a search in PBEsol, and corrected for its size", "program": "Our DFT code for the hybrid's energies, with VASP 6.6.1 for the search and the defect's orbitals, our DFT code for the band gap and the permittivities, and pydefect 0.10.1 for the correction", "known_error": "Seventeen donors' levels were 0.19 eV from measured ones on average, but the six deeper than 0.1 eV were 0.4 off and the worst 1.7. Those checks against measurement, and any on this hybrid's levels in the notes, took its energies from VASP, and weren't repeated with our DFT code's, which are used here."}, "notes": ["Charges from +1 to −1 were calculated, in a supercell of 72 atoms whose images lie 11.0 Å apart. There, at one mean-value k-point, away from Γ, VASP relaxed twelve defect structures with PBEsol, and then, with r²SCAN, the best at each charge that the defect held. A relaxation stops, often at its first step in the second functional, once it is predicted to gain under 4 meV more in the first or 8 meV in the second, and that gain is counted. One that runs out of steps may have up to 50 meV left. The size correction (after Kumagai and Oba) uses a static permittivity of 14.8 to 17.2 by axis. Of three sites it is on the one that is lowest at a charge of +1, by 0.24 and 0.31 eV in PBEsol. Its other charges were started only there, and on another site its levels may differ.", "Only the nearest neighbours are listed, so longer bonds may be left out.", "The remaining notes are on the crystal's structure and ground state.", "The gap in r²SCAN is typically 20 to 30% too narrow, by our tests."], "caution": "Some of these results are doubtful; see the notes after them.", "structure": {"cell": {"a": 11.807, "b": 3.516, "c": 8.434, "beta": 134.28}, "sites": [["Ba", "2a", 0, 0, 0], ["Mg", "2a", 0.1848, 0, 0.5553], ["Mg", "2a", 0.3748, 0, 0.1948], ["Mg", "2a", 0.651, 0, 0.8303], ["Ti", "2a", 0.8204, 0, 0.4572], ["N", "2a", 0.2541, 0, 0.8546], ["N", "2a", 0.4044, 0, 0.6183], ["N", "2a", 0.62, 0, 0.3696], ["N", "2a", 0.7781, 0, 0.1967]], "relaxed_in": "r²SCAN", "starting_structure": "a calculated one, made by putting other elements into a structure from the Materials Project or the Crystallography Open Database and relaxing it with the learned potential PET-OMat"}, "values": {"host_band_gap_eV": 3.79, "stable_charges": [1, 0], "further_charges_may_be_stable": true, "transition_levels": [{"charges": "+1/0", "above_valence_band_eV": 3.44, "below_conduction_band_eV": 0.35}]}, "ground_state": {"method": "r²SCAN", "program": "our DFT code", "energy_above_hull_meV_per_atom": 0, "magnetic_order": "none"}, "notes_on_the_results": {"notes": ["VASP then ran DD-RSH-CAM on two of the defect's structures and on the perfect cell, with the atoms held. Those are the states that were stable in r²SCAN or might become so, and the hybrid hasn't tested any other charge. The valence-band top is the perfect cell's highest level, moved by r²SCAN's step from its k-point to the true top, and the gap of 3.8 eV is DD-RSH-CAM's by our DFT code. DD-RSH-CAM's share of exact exchange falls from 100% at short range to 17% at long range, which is the inverse of the crystal's electronic permittivity, and is half way between at 0.4 Å. Where a band edge is made of d levels whose shell isn't full, DD-RSH-CAM's gap can be far too wide: by 1 to 3 eV in the monoxides from MnO to NiO (Liu et al., 2020, J. Phys.: Condens. Matter 32, 015502). In our tests it is 0.7 eV too wide in TiO₂, whose shell is empty, and in LiCoO₂, whose cobalt has no moment, it is 6.5 eV where HSE06 gives 4.2. Our DFT code then ran each of VASP's DD-RSH-CAM supercells again, with its own PAW files, starting from VASP's spins, and sought no other spin. The hybrid's energies and forces, the potentials for its size corrections and the perfect cell's levels are all our DFT code's. VASP's runs give only the shapes and heights of the defect's orbitals, which decide whether a state counts, and the atoms' shares of the spin.", "As the Fermi level rises through the gap, the defect's charge goes from +1 to 0. (+1/0) lies 3.44 eV above the valence-band top and 0.35 eV below the conduction-band bottom. No negative state was found to be stable in the gap (but no starting structure put a second electron into the first one's distortion).", "Counting from the valence-band top, the study from r²SCAN's energies, in HSE06's gap of 3.3 eV, has (+1/0) at 3.02 eV. That puts (+1/0) 0.31 eV below HSE06's conduction-band bottom. That study's energy at a charge of 0 isn't plain r²SCAN's, whose self-interaction tends to spread a carrier. The trapped electron's energy is taken from its orbital, as calculated in the same structure without that carrier.", "At a charge of +1, it has 4 N at 1.89 to 2.09 Å, where Mg had 4 N at 2.07 to 2.31 Å. At a charge of 0, with one unpaired electron and 87% of the atoms' spin on one Ti, it has 4 N at 1.89 to 2.10 Å, where Mg had 4 N at 2.07 to 2.31 Å.", "At a charge of 0, DD-RSH-CAM leaves a force of 1.0 eV/Å, net of any in the perfect cell, on an atom, so that state might gain up to some tenths of an eV by relaxing. With self-interaction taken out, the study in r²SCAN traps an electron 0.31 eV from the conduction-band bottom, at a charge of 0. Methods can differ by half an eV or more on such a carrier, even on one structure.", "At a charge of −1 the extra electrons spread widely from each of the search's usual starting structures that settled in PBEsol, whose conduction band lies too low. So four distorted starting structures were relaxed again at a k-point where that band lies 0.20 eV higher. None gave a settled structure with those electrons localised in the gap. A DX centre isn't ruled out."]}, "run_times": {"this_property": ["Our DFT code, r²SCAN DFPT permittivity and Born charges with their ground state (9 atoms, 144 k-points, further k-points of its own for the field's response): 11 s on 16 vCPUs (AMD EPYC).", "Our DFT code, RPA@r²SCAN dielectric matrix at one q-point with its ground state (9 atoms, 3 k-points, 1,125 empty bands, 150 eV screening cutoff): 12 s on 16 vCPUs (Intel Xeon).", "Our DFT code, DD-RSH-CAM single point (9 atoms, 81 k-points): 29 s on 16 vCPUs (Intel Xeon).", "Our DFT code, DD-RSH-CAM's screened stand-in single point with band energies (9 atoms, 81 k-points, bands at 8 k-points): 90 s on 16 vCPUs (Intel Xeon).", "Our DFT code, r²SCAN single point (9 atoms, 81 k-points): 16 s on 4 vCPUs (Intel Xeon).", "Our DFT code, HSE06 single point with band energies (9 atoms, 81 k-points, bands at 8 k-points): 83 s on 16 vCPUs (AMD EPYC).", "Our DFT code, r²SCAN single point with band energies (9 atoms, 192 k-points, bands at 4 k-points): 18 s on 4 vCPUs (Intel Xeon).", "Our DFT code, r²SCAN DFPT Γ-point phonons, permittivity and Born charges with their ground state (9 atoms, 144 k-points, further k-points of its own for the field's response): 22 s on 16 vCPUs (AMD EPYC).", "pydefect, finite-size charge corrections, 17 runs: 1 to 4 s each on 4 vCPUs (AMD EPYC), summing to 36 s.", "Our DFT code, DD-RSH-CAM single point of a supercell, 3 runs (72 atoms, 1 k-point): from 2.3 min to 9.4 min (spin-polarised) on 4 vCPUs (Intel Xeon), summing to 20 min.", "Its runs, timed or not, include those on the perfect crystal, and the semilocal search for the defect's structures."]}}